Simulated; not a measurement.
{"formula": "Ba2Mg", "space_group": "P4/mmm", "property": "relaxed structure and formation energy", "method": {"name": "r²SCAN", "program": "dft", "known_error": "On alloys and other crystals with few anions or none in our tests, it missed measured formation enthalpies by 0.05 eV per atom and volumes by 1.5% on average. Its competing phases and elements may have used any of our builds. Put on one zero, their energies agreed within 0.13 meV per atom in nine of ten, but about one magnetic run in fifty ended in another state."}, "notes": ["A learned potential took the relaxation's first steps, and DFT finished it. No distortion of lower symmetry was looked for, except any that an order of spins or orbitals brings, so the crystal may be unstable against one.", "The hull is built from a list of measured and predicted phases of these elements, in the same method. Most of those were relaxed by a learned potential and then loosely by DFT, which in a few left the potential's cell as it was.", "The states at the Fermi level are averaged over about 0.1 eV.", "A label such as Ba1 counts that element's sites, in the structure's order.", "The formation energy is relative to bcc Ba and hcp Mg."], "caution": "Some of these results are doubtful; see the notes after them.", "structure": {"cell": {"a": 4.363, "c": 15.952}, "sites": [["Ba", "1a", 0, 0, 0], ["Ba", "1d", 0.5, 0.5, 0.5], ["Ba", "2g", 0, 0, 0.2766], ["Mg", "2h", 0.5, 0.5, 0.1389]], "relaxed_in": "r²SCAN", "before_relaxation": {"source": "a calculated one from the Alexandria database", "space_group": "P4/mmm", "cell": {"a": 4.376, "c": 15.492}, "sites": [["Ba", "1a", 0, 0, 0], ["Ba", "1d", 0.5, 0.5, 0.5], ["Ba", "2g", 0, 0, 0.2809], ["Mg", "2h", 0.5, 0.5, 0.1426]]}}, "values": {"formation_energy_eV_per_atom": -0.032, "energy_above_hull_meV_per_atom": 16, "cohesive_energy_eV_per_atom": 1.96, "band_gap_eV": 0.0, "states_at_fermi_level_per_eV_per_atom": 0.96, "unenhanced_sommerfeld_coefficient_mJ_per_K2_per_mol_of_atoms": 2.25, "density_g_per_cm3": 3.27, "volume_Å3_per_atom": 50.6, "magnetic_order": "ferromagnetic", "kind_of_order_is_decided_in_this_method": false, "net_moment_μB_per_formula_unit": 0.04, "dimensions_of_bonding": 3, "is_polar": false, "nearest_neighbours_Å": {"Ba–Mg": 3.79, "Ba–Ba": 4.36}, "neighbours": {"Ba1": "8 Mg at 3.80 Å and 6 Ba (4 at 4.36 and 2 at 4.41 Å)", "Ba2": "12 Ba (4 at 4.36 and 8 at 4.71 Å) [cuboctahedron]", "Ba3": "4 Mg at 3.79 Å and 9 Ba (4 at 4.36, 1 at 4.41 and 4 at 4.71 Å)", "Mg": "8 Ba (4 at 3.79 and 4 at 3.80 Å)"}, "lowest_mixture_of_other_formulas": [{"formula": "BaMg2", "space_group": "P6_3/mmc", "share_of_atoms": 0.5, "formation_energy_eV_per_atom": -0.097, "structure_is_from": "the Materials Project"}, {"formula": "Ba", "share_of_atoms": 0.5}], "energy_above_that_mixture_meV_per_atom": 16}, "notes_on_the_results": {"notes": ["Another structure of this formula, one built by analogy in space group I4/mmm, lies 9 meV per atom below the crystal. That structure has a formation energy of −0.041 eV per atom and 50.3 Å³ per atom, and is listed with 6 atoms in its primitive cell. On its own mesh of k-points, that structure's gap is zero in r²SCAN.", "The magnetic order is undecided, since a rougher run with opposed spins, which are slight within the atomic spheres, ended near or below parallel spins and wasn't followed up. DFT often gives a metal weak moments that the real one lacks, so this one's may not be real."]}, "run_times": {"relaxation_and_ground_state": ["The learned potential PET-MAD, first guess at the structure, which DFT may not use (6 atoms): 15 s on 4 vCPUs (AMD EPYC).", "r²SCAN single point, 6 runs: from 7 s (6 atoms, 128 k-points, light settings) to 65 s (12 atoms, 64 k-points, spin-polarised, light settings) on 4 vCPUs (AMD EPYC), summing to 2.9 min.", "r²SCAN single point (12 atoms, 64 k-points, spin-polarised, light settings): 14 s on 16 vCPUs (AMD EPYC).", "r²SCAN relaxation, 3 runs (6 atoms): from 12 s (288 k-points, 5 steps) to 29 s (144 k-points, spin-polarised, 6 steps) on 16 vCPUs (AMD EPYC), summing to 67 s.", "r²SCAN relaxation (6 atoms, 144 k-points, 5 steps): 22 s on 4 vCPUs (AMD EPYC).", "r²SCAN single point with band energies (6 atoms, 288 k-points, bands at 102 k-points, spin-polarised): 14 s on 16 vCPUs (AMD EPYC).", "Together these used 39 vCPU-minutes."]}}